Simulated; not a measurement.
{"formula": "RbGdCl4", "space_group": "P-1", "property": "band gap", "method": {"name": "HSE06, without phonons or spin–orbit coupling", "program": "dft", "known_error": "In our tests on ten ionic halides to which it gave 4 to 6 eV, HSE06 was 1.1 to 2.6 eV narrower than the measured band gap."}, "notes": ["Whether the gap is direct is judged in the zone of the magnetic cell, which is twice as large as the crystal's primitive cell and folds its bands.", "HSE06 with spin–orbit coupling isn't set up here for magnets.", "The remaining notes are on the crystal's structure and ground state.", "r²SCAN+rVV10 can choose the wrong magnetic order, or give one to a crystal that really has none."], "caution": "The crystal's structure or ground state is in some doubt; see the notes after the results.", "structure": {"cell": {"a": 6.428, "b": 6.761, "c": 7.977, "alpha": 90, "beta": 93.94, "gamma": 99.49}, "sites": [["Rb", "2i", 0.2293, 0.2792, 0.0426], ["Gd", "2i", 0.1977, 0.795, 0.4437], ["Cl", "2i", 0.0905, -0.0012, 0.713], ["Cl", "2i", 0.1104, 0.5093, 0.6896], ["Cl", "2i", 0.3245, 0.7668, 0.1356], ["Cl", "2i", 0.4126, 0.2045, 0.418]], "relaxed_in": "r²SCAN+rVV10", "starting_structure": "a guess, made by putting other elements into another crystal's structure, and relaxing or resizing it with learned potentials"}, "values": {"band_gap_eV": 5.86, "gap_type": "direct", "least_direct_gap_eV": 5.86, "band_gap_with_spin_orbit_eV": null}, "ground_state": {"method": "r²SCAN+rVV10", "program": "dft", "energy_above_hull_meV_per_atom": 17, "band_gap_eV": 3.93, "magnetic_order": "antiferromagnetic", "kind_of_order_is_decided_in_this_method": false}, "notes_on_the_results": {"notes": ["The remaining notes are on the crystal's structure and ground state.", "Learned potentials relaxed some other structures of this formula and put them higher, and DFT didn't calculate them, so one may still be lower.", "The magnetic order is undecided, since the lowest states are too close to rank with confidence."]}, "run_times": {"this_property": ["HSE06 single point with band energies (24 atoms, 8 k-points, bands at 4 k-points, spin-polarised): 74 s on 32 vCPUs (Intel Xeon)."]}}